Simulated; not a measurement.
{"formula": "V4ZnAlN2", "space_group": "P-6m2", "property": "magnetic ground state among collinear orders", "method": {"name": "r²SCAN", "program": "dft", "known_error": "On metals of V to Ni other than oxides and halides in our tests, it told rightly whether a magnet has a net moment or is an antiferromagnet in 82 of 96, made strong magnets' net moments 14% too large on average, and gave moments to 13 of 22 that have no magnetic order. Its competing phases and elements may have used any of our builds. Put on one zero, their energies agreed within 0.13 meV per atom in nine of ten, but about one magnetic run in fifty ended in another state."}, "notes": ["The moments are spins alone, and a site's is that within a sphere whose radius is about 0.4 of its atom's shortest bond.", "A label such as V1 counts that element's sites, in the structure's order.", "Plain r²SCAN's moments in the antiferromagnetic metals that we tested were about right where the measured ones are large, but 1 to 2 μB too high where those are about 2 μB or less. Plain r²SCAN also gives moments, small or large, to many metals that have no magnetic order."], "caution": "Some of these results are doubtful; see the notes after them.", "values": {"magnetic_order": "antiferromagnetic", "kind_of_order_is_decided_in_this_method": true, "net_moment_μB_per_formula_unit": 0.0, "site_moments_μB": {"V1": [0.65, -0.65], "V2": [0.78, -0.78]}, "list_of_orders": [{"order": "the ground state's order (spins opposed in 1/3 of the V1–V2 pairs at 2.76 Å, 2/3 of the V2–V2 pairs at 2.85 Å, all of the V1–V2 pairs at 3.97 Å and all of the V2–V2 pairs at 4.31 Å)", "energy_meV_per_magnetic_atom": -14.4}, {"order": "spins opposed in 2/3 of the V2–V2 pairs at 2.85 Å and all at 4.31 Å (0.6 μB on only half of the V)", "energy_meV_per_magnetic_atom": -7.3}, {"order": "spins opposed in 1/3 of the V1–V2 pairs at 2.76 Å, 2/3 of the V2–V2 pairs at 2.85 Å, all of the V1–V2 pairs at 3.97 Å and none of the V2–V2 pairs at 4.31 Å (0.3 to 0.6 μB on V)", "energy_meV_per_magnetic_atom": -3.2}, {"order": "no moments", "energy_meV_per_magnetic_atom": 0}]}, "structure": {"cell": {"a": 2.859, "c": 13.157}, "sites": [["V", "2g", 0, 0, 0.335], ["V", "2h", "1/3", "2/3", 0.164], ["Zn", "1a", 0, 0, 0], ["Al", "1d", "1/3", "2/3", 0.5], ["N", "2i", "2/3", "1/3", 0.2486]], "relaxed_in": "r²SCAN", "starting_structure": "a calculated one from the Open Quantum Materials Database"}, "ground_state": {"method": "r²SCAN", "program": "dft", "energy_above_hull_meV_per_atom": 71}, "notes_on_the_results": {"notes": ["By their coarse meshes of k-points, the list's energies can be several meV off.", "Spins are opposed in 1/3 of the V1–V2 pairs at 2.79 Å and in 2/3 of the V1–V1 pairs at 2.86 Å. The pairs that N bridges at over 140° are V–N–V at 4.00 Å (179°), all opposed.", "This is the lowest state found from 19 collinear starts. The list's distances and energies, per V, are from rougher runs with fewer k-points, on the structure relaxed from parallel spins. With the two compared states relaxed and with the full k-points, this state lies 20 meV per V below the state without moments."]}}